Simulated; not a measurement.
{"formula": "CuHgSeBr", "space_group": "Pmma", "property": "point defect", "of": {"defect": "interstitial H"}, "method": {"name": "r²SCAN+rVV10 supercell at one k-point, searched from several starting structures in PBEsol, corrected for its size, and set against HSE06's band edges", "program": "VASP 6.6.1, with our DFT code for the band edges and the permittivity, and pydefect 0.10.1 for the correction", "known_error": "Hydrogen's levels were 0.07 eV from measured ones on average in eight semiconductors; formation energies were 0.5 eV off for Schottky and Frenkel pairs, nearly all in halides, and a like calculation of neutral oxygen vacancies was 0.8 eV off."}, "notes": ["Charges from +1 to −1 were calculated, in a supercell of 48 atoms whose images lie 9.6 Å apart. There, at one mean-value k-point, away from Γ, VASP relaxed 14 defect structures with PBEsol, and then, with r²SCAN+rVV10, the best at each charge that the defect held. A relaxation stops, often at its first step in the second functional, once it is predicted to gain under 4 meV more in the first or 8 meV in the second, and that gain is counted. One that runs out of steps may have up to 50 meV left. The size correction (after Kumagai and Oba) uses a static permittivity of 9.1 to 13.5 by axis.", "H₂ is taken as no richer than at 1000 K and 1 bar, and all else is at 0 K. Steam and hydrogen's other gaseous compounds are counted only as solids at 0 K, so in a crystal that hydrogen reduces easily the true formation energy is higher.", "The remaining notes are on the crystal's structure and ground state.", "r²SCAN binds monovalent Cu in halides too weakly against divalent Cu and the metal, by 0.3 to 0.5 eV for each Cu atom in our tests against measurement. So it makes the real CuCl, CuBr and CuI unstable, and halides with less Cu too stable.", "r²SCAN+rVV10 puts Cu's and Ag's filled d levels too high, so such a compound's gap is typically 0.6 to 1.1 eV too narrow, and can close."], "caution": "Some of these results are doubtful; see the notes after them.", "structure": {"cell": {"a": 9.883, "b": 4.264, "c": 9.631}, "sites": [["Cu", "4i", 0.1109, 0, 0.279], ["Hg", "2b", 0, 0.5, 0], ["Hg", "2f", 0.25, 0.5, 0.7152], ["Se", "4j", -0.004, 0.5, 0.7399], ["Br", "2e", 0.25, 0, 0.0486], ["Br", "2e", 0.25, 0, 0.4878]], "relaxed_in": "r²SCAN+rVV10", "starting_structure": "a measured one from the Crystallography Open Database"}, "values": {"host_band_gap_eV": 1.82, "stable_charges": [1, 0, -1], "transition_levels": [{"charges": "+1/0", "above_valence_band_eV": 0.45, "below_conduction_band_eV": 1.37}, {"charges": "0/-1", "above_valence_band_eV": 1.26, "below_conduction_band_eV": 0.56}], "formation_energy_with_fermi_level_at_valence_band_top_eV": {"+1": 0.94, "0": 1.38, "-1": 2.64}, "formation_energy_with_fermi_level_in_mid_gap_eV": 1.38, "growth_for_these_energies": {"favours_the_defect": "most", "chemical_potentials_from_elements_at_0_K_eV": {"H": -0.71}, "in_equilibrium_with": ["H₂ gas at 1000 K and 1 bar"]}, "unpaired_electrons": {"+1": 0, "0": 1, "-1": 0}, "capture_of_a_carrier": {"charge_before": -1, "captures": "hole", "zero_phonon_line_eV": 1.26, "relaxation_energy_eV": 0.22, "mean_phonon_energy_meV": 21, "huang_rhys_factor": 10.4, "classical_barrier_to_nonradiative_capture_eV": 1.21, "emission_peak_if_radiative_eV": 1.04, "emission_width_at_300_K_eV": 0.26}}, "ground_state": {"method": "r²SCAN+rVV10", "program": "our DFT code", "energy_above_hull_meV_per_atom": 23, "magnetic_order": "none"}, "notes_on_the_results": {"notes": ["Aligned by the mean electrostatic potential, HSE06's valence-band top lies 0.74 eV below r²SCAN+rVV10's, and its conduction-band bottom 0.21 eV above r²SCAN+rVV10's, whose gap is 0.86 eV with the supercell's settings. These values leave out spin–orbit coupling, which hardly changes the ground state's gap. Unless it is said below, a deep level stays put while those edges move, so its depth changes by that edge's shift.", "At a charge of +1, it has 1 Br at 1.65 Å and 1 Cu at 1.74 Å. At a charge of 0, with one unpaired electron and 44% of the atoms' spin on two Cu, it has 2 Cu at 1.58 Å, and 2 Cu atoms have moved 1.1 Å towards it. At a charge of −1, it has 2 Cu at 1.59 Å, and 2 Cu atoms have moved 1.1 Å towards it.", "At a charge of −1 the defect can capture a hole from the valence-band top, which frees 1.26 eV. The atoms then move, by 4.9 amu^½ Å in mass-weighted distance, and give 0.22 eV to phonons, so the emission peaks at 1.04 eV. Of that relaxation, 0.08 eV is the correction for the cell's size, mostly for the ions' polarisation beyond it. The motion and its forces are only those within the cell. By the forces that set off that motion, the phonons' mean energy is 21 meV, and so the Huang–Rhys factor is 10. That makes the band 0.16 eV wide at half its height in the cold, and 0.26 eV at 300 K. The two states' parabolas cross 1.2 eV up, which is the classical barrier to capture without light. Any error in HSE06's gap passes into these energies. Stiff modes rule the phonons' mean energy, so the Huang–Rhys factor is a lower bound. In our tests in GaN, this method's emission peaks were 0.15 to 0.9 eV too low.", "The level (+1/0) lies inside r²SCAN's own valence band, and would leave the gap if it moved with that edge to HSE06's. Only its likeliest places were calculated, so a lower one may have been missed. Only the nearest neighbours are listed, so longer bonds may be left out."]}, "run_times": {"this_property": ["Our DFT code, r²SCAN single point, 2 runs (16 atoms): 16 s (24 k-points) and 31 s (108 k-points) on 4 vCPUs (AMD EPYC).", "Our DFT code, r²SCAN single point with band energies (16 atoms, 72 k-points, bands at 81 k-points): 34 s on 16 vCPUs (AMD EPYC).", "Our DFT code, r²SCAN single point with band energies (16 atoms, 72 k-points, bands at 4 k-points): 26 s on 4 vCPUs (AMD EPYC).", "Our DFT code, HSE06 single point with band energies (16 atoms, 63 k-points, bands at 2 k-points): 2.1 min on 32 vCPUs (AMD EPYC).", "Our DFT code, r²SCAN single point with band energies (16 atoms, 63 k-points, bands at 4 k-points): 15 s on 4 vCPUs (AMD EPYC).", "Our DFT code, r²SCAN DFPT Γ-point phonons, permittivity and Born charges with their ground state (16 atoms, 72 k-points, further k-points of its own for the field's response): 3.1 min on 16 vCPUs (AMD EPYC).", "pydefect, finite-size charge corrections, 15 runs: 2 to 3 s each on 4 vCPUs (AMD EPYC), summing to 36 s.", "Its runs, timed or not, include those on the perfect crystal, and any on an element, but not those behind its hull of competing phases."]}}